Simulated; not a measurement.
{"formula": "C15H13N3O5", "space_group": "P-1", "property": "relaxed structure and formation energy", "method": {"name": "r²SCAN+rVV10", "program": "dft", "known_error": "On molecular and organic crystals with hydrogen in our tests, none with a Hubbard U, it put 14 formation energies 0.1 eV per atom below their measured enthalpies, and made volumes 5% too small, on average. Its competing phases and elements may have used any of our builds. Put on one zero, their energies agreed within 0.13 meV per atom in nine of ten, but about one magnetic run in fifty ended in another state."}, "notes": ["The hull is built from a list of measured and predicted phases of these elements, in the same method. Most of those were relaxed by a learned potential and then loosely by DFT, which in a few left the potential's cell as it was.", "The formation energy leaves out zero-point energy, which matters with so much hydrogen.", "The cohesive energy is relative to free atoms, and not to free molecules.", "An organic compound can lie far above the hull and still keep, since its bonds change only over high barriers.", "The groups are judged by their atoms' distances, and leave out bonds to metals.", "A label such as C1 counts that element's sites, in the structure's order.", "The formation energy is relative to graphite, H₂ molecules, O₂ molecules and N₂ molecules.", "Our list of phases has no other structure of this formula, so none was compared."], "caution": "Some of these results are doubtful; see the notes after them.", "structure": {"cell": {"a": 6.817, "b": 8.144, "c": 12.654, "alpha": 104.09, "beta": 104.73, "gamma": 93.32}, "sites": [["C", "2i", -0.0059, 0.2872, 0.4085], ["C", "2i", 0.0313, 0.9999, 0.1498], ["C", "2i", 0.0255, 0.2218, 0.5898], ["C", "2i", 0.0342, 0.6844, 0.7936], ["C", "2i", 0.0506, 0.1724, 0.8829], ["C", "2i", 0.0741, 0.7007, 0.1105], ["C", "2i", 0.0852, 0.345, 0.3287], ["C", "2i", 0.1081, 0.8693, 0.855], ["C", "2i", 0.1136, 0.2847, 0.5173], ["C", "2i", 0.1819, 0.8354, 0.4432], ["C", "2i", 0.216, 0.77, 0.6216], ["C", "2i", 0.2443, 0.0425, 0.1836], ["C", "2i", 0.2841, 0.7462, 0.141], ["C", "2i", 0.3038, 0.8305, 0.5487], ["C", "2i", 0.3716, 0.9153, 0.181], ["H", "2i", 0.0089, 0.5685, 0.0833], ["H", "2i", 0.0659, 0.3641, 0.1627], ["H", "2i", 0.1229, 0.219, 0.6713], ["H", "2i", 0.1647, 0.6119, 0.7998], ["H", "2i", 0.2133, 0.2081, 0.9029], ["H", "2i", 0.2493, 0.8826, 0.3855], ["H", "2i", 0.3118, 0.7633, 0.7029], ["H", "2i", 0.3123, 0.1745, 0.2078], ["H", "2i", 0.3473, 0.3856, 0.4899], ["H", "2i", 0.4665, 0.8726, 0.5735], ["H", "2i", 0.4876, 0.5323, 0.3359], ["H", "2i", 0.4507, 0.1319, 0.0263], ["H", "2i", 0.4639, 0.0541, 0.7946], ["O", "2i", 0.3163, 0.3404, 0.5522], ["O", "2i", 0.3319, 0.4734, 0.059], ["O", "2i", 0.355, 0.4666, 0.2899], ["O", "2i", 0.4213, 0.8013, 0.9217], ["O", "2i", 0.4052, 0.3582, 0.8221], ["N", "2i", 0.2715, 0.4196, 0.3682], ["N", "2i", 0.2913, 0.9244, 0.9191], ["N", "2i", 0.4128, 0.6109, 0.1252]], "relaxed_in": "r²SCAN+rVV10", "before_relaxation": {"source": "a measured one from the Crystallography Open Database", "space_group": "P-1", "cell": {"a": 6.979, "b": 8.309, "c": 13.128, "alpha": 105.57, "beta": 105.29, "gamma": 93.15}, "sites": [["C", "2i", 0.0012, 0.2844, 0.4086], ["C", "2i", 0.026, 0.9999, 0.1508], ["C", "2i", 0.0352, 0.23, 0.5849], ["C", "2i", 0.0367, 0.6882, 0.7879], ["C", "2i", 0.0521, 0.1696, 0.8784], ["C", "2i", 0.0688, 0.7062, 0.1147], ["C", "2i", 0.0864, 0.3412, 0.3305], ["C", "2i", 0.1096, 0.8701, 0.8517], ["C", "2i", 0.1182, 0.2877, 0.5144], ["C", "2i", 0.1672, 0.8292, 0.448], ["C", "2i", 0.2033, 0.7746, 0.6203], ["C", "2i", 0.2342, 0.0413, 0.1799], ["C", "2i", 0.2732, 0.7517, 0.1413], ["C", "2i", 0.2858, 0.8312, 0.5495], ["C", "2i", 0.3577, 0.9169, 0.1762], ["H", "2i", 0.015, 0.591, 0.091], ["H", "2i", 0.046, 0.357, 0.172], ["H", "2i", 0.127, 0.23, 0.658], ["H", "2i", 0.154, 0.63, 0.789], ["H", "2i", 0.191, 0.205, 0.899], ["H", "2i", 0.225, 0.868, 0.398], ["H", "2i", 0.284, 0.77, 0.69], ["H", "2i", 0.288, 0.156, 0.196], ["H", "2i", 0.34, 0.388, 0.493], ["H", "2i", 0.434, 0.872, 0.576], ["H", "2i", 0.456, 0.518, 0.334], ["H", "2i", 0.475, 0.155, 0.04], ["H", "2i", 0.496, 0.055, 0.805], ["O", "2i", 0.3181, 0.3454, 0.5505], ["O", "2i", 0.3228, 0.478, 0.0676], ["O", "2i", 0.3429, 0.4653, 0.2921], ["O", "2i", 0.4133, 0.7996, 0.917], ["O", "2i", 0.4202, 0.3473, 0.8229], ["N", "2i", 0.2674, 0.4168, 0.3697], ["N", "2i", 0.2882, 0.9257, 0.9169], ["N", "2i", 0.4012, 0.6176, 0.1279]]}}, "values": {"formation_energy_eV_per_atom": -0.118, "energy_above_hull_meV_per_atom": 397, "cohesive_energy_eV_per_atom": 4.97, "band_gap_eV": 1.51, "gap_is_direct": false, "least_direct_gap_eV": 1.67, "density_g_per_cm3": 1.6, "volume_Å3_per_atom": 9.08, "magnetic_order": "none", "covalent_groups_of_non_metals_per_formula_unit": {"C15H13N3O5": 1}, "dimensions_of_bonding": 0, "is_polar": false, "nearest_neighbours_Å": {"H–O": 0.98, "C–H": 1.08, "O–N": 1.22, "C–N": 1.29, "C–O": 1.35, "C–C": 1.38}, "neighbours": {"C1 and C2": "3 C at 1.40 to 1.47 Å", "C3, C5, C6, C10, C11, C12, C14 and C15": "1 H at 1.08 to 1.09 Å and 2 C at 1.38 to 1.40 Å (C–C–C 119 to 121°)", "C4": "2 H at 1.09 Å (107° apart) and 2 C at 1.51 Å (C–C–C 114°)", "C7 and C8": "1 N at 1.29 Å and 2 C at 1.46 to 1.51 Å", "C9": "1 O at 1.35 Å and 2 C at 1.39 and 1.42 Å", "C13": "2 C at 1.39 Å and 1 N at 1.45 Å", "H1, H2, H3, H4, H5, H6, H7, H8, H10 and H13": "1 C at 1.08 to 1.09 Å", "H9": "1 O at 1.01 Å, facing 1 N at 1.59 Å (O–H···N 150°)", "H11": "1 O at 0.98 Å, facing 1 O at 1.74 Å (O–H···O 163°)", "H12": "1 O at 0.98 Å, facing 1 N at 1.95 Å (O–H···N 153°)", "O1": "1 H at 1.01 Å and 1 C at 1.35 Å", "O2 and O5": "1 N at 1.22 to 1.23 Å", "O3 and O4": "1 H at 0.98 Å and 1 N at 1.38 Å", "N1 and N2": "1 C at 1.29 Å and 1 O at 1.38 Å (C–N–O 114 to 115°)", "N3": "2 O at 1.22 and 1.23 Å (124° apart) and 1 C at 1.45 Å"}, "lowest_mixture_of_other_formulas": [{"formula": "(NH4)2CO3·H2O", "space_group": "Pnma", "share_of_atoms": 0.472, "formation_energy_eV_per_atom": -0.855, "structure_is_from": "OQMD"}, {"formula": "C", "share_of_atoms": 0.375}, {"formula": "NH4CH2O2N", "space_group": "Ibam", "share_of_atoms": 0.153, "formation_energy_eV_per_atom": -0.731, "structure_is_from": "the Materials Project"}], "energy_above_that_mixture_meV_per_atom": 397}, "measured": ["Measured at 292 K: a = 6.979 Å, b = 8.309 Å, c = 13.128 Å, α = 105.57°, β = 105.29° and γ = 93.15° (Zeitschrift für Kristallographie - New Crystal Structures 215, 352, 2000; COD 8101265). The relaxed volume is 6.8% smaller. In the measured cell, the relaxed fractional coordinates put every atom but H within 0.15 Å of its measured place, and every H within 0.31 Å. A measured place of H is often rough, above all where it was found with X-rays, which hardly see H and put it too near the atom that it is bonded to."], "notes_on_the_results": {"notes": ["DFT reaches this structure both by itself and after a learned potential has taken the relaxation's first steps. No distortion of lower symmetry was looked for, except any that an order of spins or orbitals brings, so the crystal may be unstable against one.", "Its volume ends 7% smaller than in the measured structure from which it began. The calculation leaves out thermal and zero-point expansion.", "The strongest bonds, judged by their lengths, form separate C₁₅H₁₃O₅N₃ groups, and the shortest contact between those is H–O at 1.74 Å. Between atoms other than H it is O–O at 2.70 Å.", "No moments survive from a start with parallel spins.", "The band gap is indirect, from the zone-boundary point k = (0, 0.5, −0.5) to the zone-boundary point k = (0.5, −0.5, 0). The least direct gap lies at a point near k = (0.16, 0.46, −0.25). Here k is in the reciprocal axes of the conventional cell.", "In our tests on crystals of molecules, so narrow a gap in r²SCAN+rVV10 was typically 25 to 40% narrower than HSE06's, which may itself be too narrow."]}, "run_times": {"relaxation_and_ground_state": ["The learned potential PET-MAD, first guess at the structure, which DFT may not use (72 atoms): 56 s on 4 vCPUs (AMD EPYC).", "r²SCAN+rVV10 single point, 2 runs (72 atoms, 18 k-points, spin-polarised): 21 to 45 s each on 16 vCPUs (Intel Xeon).", "r²SCAN+rVV10 relaxation, 5 runs (72 atoms): from 35 s (20 k-points, 2 steps) to 2.0 min (18 k-points, 21 steps) on 16 vCPUs (Intel Xeon), summing to 5.0 min.", "r²SCAN+rVV10 single point with band energies, 3 runs (72 atoms, 20 k-points): from 23 s (bands at 15 k-points) to 44 s (bands at 82 k-points) on 16 vCPUs (Intel Xeon), summing to 1.8 min.", "Together these used 2.2 vCPU-hours."]}}